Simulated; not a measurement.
{"step": "AlClI* → AlI* + Cl*", "face": "η₂-CuAl(001)", "about": "Part of a network of reactions for the thermal atomic layer deposition of CuAl on itself. The slab was cut from the crystal at rev-vdW-DF2's lattice (a = 12.064, b = 4.085, c = 6.914 Å), and is 11.3 Å thick, with its lowest 70% of atoms held and Al and Cu outermost. That cell is monoclinic, with β = 124.9°. In rev-vdW-DF2 it had the lowest surface energy of 43 endings of 6 low-index faces that aren't polar, each in its smallest cell, at chemical potentials midway between those of the film's equilibria with its two neighbouring solids. In rev-vdW-DF2's tests of this slab with Cl, CO and an adatom, a finer k-mesh than the energies' moved an energy of adsorption by up to 0.02 eV (1.6%), a wider cell (where the site was the same) by 0.01 eV (1.1%), and more held layers by 0.05 eV (3.6%), where the percentages are of those energies' mean size. The film is taken to be this form of the crystal, though it may grow in another, or be amorphous.", "method": "Plane-wave PAW DFT in our DFT code. rev-vdW-DF2 made the structures and vibrations, from starts that learned potentials proposed, and r²SCAN+rVV10, optB88-vdW and RPBE are single points on those structures. optB88-vdW is close kin to rev-vdW-DF2, so their agreement shows little, and RPBE has no dispersion, so it binds large fragments too weakly. A star marks what is adsorbed. Each fragment is alone in its cell on a clean face, where a film that grows is crowded and rough. Energies are electronic, with no zero-point energy unless they say so. The slab is Al60Cu55, with its lowest 80 atoms held, in a cell of 1.23 nm² by 30 Å, with a dipole correction. Its k-mesh is 2×2 shifted for structures and 3×3 shifted for energies, which are extrapolated from a Gaussian smearing of 0.2 eV. Each energy had a search for lower electronic states. rev-vdW-DF2's also tested for a magnet, and the other methods have spin only where it found one. Wavenumbers are with the slab held still, so by the reduced mass the stretch of a bond to one of its atoms is too low, by up to about half where that atom is much the lighter. Reactants and products are each at their lowest found, and apart, from runs that aren't among those timed here. Atoms count as bonded within 1.22 times the sum of their covalent radii plus 0.1 Å, and hollows of different stacking aren't told apart.", "search": "The learned potential PET-MAD began 18 scans and 40 guesses with the bonds half made, and refined the lowest, which it also tried at 24 other places. Another learned potential climbed from 32 copies of the lowest tops. DFT tried 4 of the lowest paths, and a lower one may exist. Moves between sites and conformers are taken to be faster than the step. One calculator jumped between all these structures, which is the likely cause of any warning on its trajectory's energy.", "known_errors": ["Against 15 barriers of small molecules on Ru, Rh, Ir and NiAl, derived from measurements (three are those of functionals that match molecular beams, one of them RPBE), the mean absolute error was 0.41 eV (46% of the mean size) in rev-vdW-DF2, 0.50 (55%) in r²SCAN+rVV10, 0.35 (39%) in optB88-vdW and 0.16 (18%) in RPBE. On average rev-vdW-DF2 put the 7 from the gas 0.56 eV (77%) too low, the 5 splittings on the surface 0.29 eV (31%) too low and the 3 recombinations 0.28 eV (22%) too high. In rev-vdW-DF2, 29 differences between them of over 0.2 eV (0.87 on average) were 58% off, and 86% had the right sign. So rev-vdW-DF2 missed our pass mark (0.2 eV and 25%, with differences under 50% off and 85% right in sign). RPBE met it. Trends between faces are barely tested. No measured case had a halogen, a precursor or a large ligand, or was on Mo or a silicide.", "In all 26 whole reactions that were checked against tabulated enthalpies (of metal halides, carbonyls and RuO₄), all four methods put the way from the gaseous precursor to the film too far uphill, by a mean 1.6 to 1.9 eV a molecule (47% to 57% of the mean size). Their spread doesn't show this error, and how it's shared among the steps is unknown.", "A random 162 steps were searched again on PET-MAD alone, about three times as hard and from another seed. In rev-vdW-DF2 its top was over 0.1 eV lower (about 14% of a typical barrier) in 24, and that much higher in 11. Only 10 of the lower ones were converged saddles that lead to the products, and those were at most 0.5 eV lower.", "As a test of the program alone, VASP made r²SCAN+rVV10 single points on the same structures for 1099 steps of smaller fragments without spin. Its barriers differed from our DFT code's by a mean 0.004 eV (0.6% of their mean size), and by at most 0.03."], "outcome": "The top is a saddle that was converged on DFT's forces, with a negative curvature along its mode. DFT relaxations from its two sides gave the structures before and after it. Those could stop at 0.05 eV/Å, so either may be a shelf and no true minimum.", "top_above_the_reactants_eV": {"rev-vdW-DF2": 0.4, "r²SCAN+rVV10": 0.67, "optB88-vdW": 0.36, "RPBE": 0.43, "range": "0.31 eV, 67% of their mean size (0.31 eV without RPBE)"}, "reaction_energy_eV": {"rev-vdW-DF2": -0.05, "r²SCAN+rVV10": 0.11, "optB88-vdW": -0.11, "RPBE": -0.13, "range": "0.24 eV, of values near zero (0.22 eV without RPBE)", "signs": "differ"}, "rates": {"about": "By transition-state theory, at kT/h over the highest in free energy of the top and the two sides, with no tunnelling, diffusion or count of equivalent paths. Where two fragments meet, a constant is per site, and is to be multiplied by both coverages. The adsorbate's atoms vibrate harmonically on a rigid slab, with imaginary modes and those under 50 cm⁻¹ raised to that, which understates the entropy of what is loosely bound.", "°C": [200, 300, 400], "forward": {"rev-vdW-DF2_zero_point_change_to_the_top_eV": -0.02, "rev-vdW-DF2_prefactor_over_the_top_at_300_°C_per_s": "3.9e+12", "log10_rate_constant_per_s": {"rev-vdW-DF2": [8.5, 9.3, 9.8], "r²SCAN+rVV10": [5.6, 6.9, 7.7], "optB88-vdW": [8.9, 9.6, 10.0], "RPBE": [8.1, 8.9, 9.5], "range": [3.3, 2.7, 2.3], "range_without_RPBE": [3.3, 2.7, 2.3]}}, "backward": {"rev-vdW-DF2_zero_point_change_to_the_top_eV": -0.01, "rev-vdW-DF2_prefactor_over_the_top_at_300_°C_per_s": "1.2e+12", "log10_rate_constant_per_s": {"rev-vdW-DF2": [7.4, 8.3, 8.8], "r²SCAN+rVV10": [6.2, 7.3, 8.0], "optB88-vdW": [7.1, 8.0, 8.6], "RPBE": [6.2, 7.2, 8.0], "range": [1.2, 1.1, 0.8], "range_without_RPBE": [1.2, 1.0, 0.8]}}}, "in_rev-vdW-DF2": {"apart": {"AlClI*": "Al to 3 Al and 2 Cu; Cl to 1 Al; I to 1 Al", "AlI*": "Al to 3 Al and 2 Cu; I to 1 Al", "Cl*": "Cl to 1 Al"}, "along_the_path": {"before": {"eV_against_the_top_on_the_structures_mesh": -0.39, "parting_Al1–Cl2_Å": 2.27, "bonded": "Al to 3 Al and 2 Cu; Cl to 1 Al; I to 1 Al"}, "top": {"eV_against_the_top_on_the_structures_mesh": 0.0, "parting_Al1–Cl2_Å": 3.01, "bonded": "Al to 3 Al and 2 Cu; Cl to 1 Al; I to 1 Al"}, "after": {"eV_against_the_top_on_the_structures_mesh": -0.31, "parting_Al1–Cl2_Å": 4.26, "bonded": "Al to 3 Al and 2 Cu; Cl to 1 Al; I to 1 Al"}}, "at_the_top": {"bonds_to_the_slab_Å": {"Al1–Al(s)": [2.6, 2.8, 2.81], "Al1–Cu(s)": [2.61, 2.81], "Cl2–Al(s)": [2.3], "I3–Al(s)": [2.81]}, "own_bonds_Å": {"Al1–I3": 2.79}, "bader_charge_e": -0.99, "bader_charges_e": {"Al1": 0.54, "Cl2": -0.83, "I3": -0.7}, "work_function_eV": {"clean": 4.09, "with_it": 4.53}, "d_band_centre_of_the_bonded_atoms_when_clean_eV": -3.68, "largest_move_of_a_slab_atom_Å": 0.41, "wavenumbers_cm-1": "61i 25 44 85 87 158 210 223 238", "structure_Å": "Al1 0.00 0.00 1.58; Cl2 -2.66 1.32 2.08; I3 2.31 -1.16 2.64; Cu(s) -0.01 0.12 -1.23; Al(s) -1.54 1.85 0.14; Al(s) 2.28 -0.29 -0.03; Cu(s) 1.03 1.92 0.15; Al(s) -1.20 -1.89 0.27"}}, "run_times": ["a search for a fragment's poses with the learned potential PET-MAD (118 atoms): 466 s on 16 vCPUs (Intel Xeon).", "a search for a step's saddles with the learned potential PET-MAD (118 atoms): 1,933 s on 16 vCPUs (AMD EPYC).", "rev-vdW-DF2 search for a saddle and its ends in our DFT code, with the learned potential PET-MAD choosing the steps, 2 runs (118 atoms): 502 to 1,876 s each on 16 vCPUs (AMD EPYC, Intel Xeon).", "rev-vdW-DF2 relaxation of a slab in our DFT code (115 atoms): 109 s on 16 vCPUs (Intel Xeon).", "rev-vdW-DF2 single point on a slab in our DFT code, with a search for lower electronic states, 3 runs (115 to 118 atoms): 36 to 560 s each on 16 vCPUs (AMD EPYC, Intel Xeon).", "r²SCAN+rVV10 single point on a slab in our DFT code, with a search for lower electronic states, 2 runs (115 to 118 atoms): 195 to 228 s each on 16 vCPUs (AMD EPYC).", "optB88-vdW single point on a slab in our DFT code, with a search for lower electronic states, 2 runs (115 to 118 atoms): 85 to 135 s each on 16 vCPUs (Intel Xeon).", "RPBE single point on a slab in our DFT code, with a search for lower electronic states, 2 runs (115 to 118 atoms): 85 to 88 s each on 16 vCPUs (AMD EPYC, Intel Xeon).", "searches for saddles and their ends with a learned potential, and not DFT (118 atoms): 23 s on one shared H100.", "rev-vdW-DF2 force constants of an adsorbate by finite differences in our DFT code (118 atoms): 320 s on 16 vCPUs (AMD EPYC)."]}